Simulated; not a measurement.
{"formula": "Cu2(PO4)F", "space_group": "C2/c", "property": "surface energy and band edges", "of": {"face": "(1 0 -1)", "termination": "O, with O at 0.11 Å and Cu at 0.33 Å beneath it as cut"}, "method": {"name": "r²SCAN on a slab", "program": "dft", "known_error": "Magnets with a gap are untested, and on ten faces of other crystals ionisation energies were on average 0.8 eV too low in r²SCAN and 0.4 eV off in HSE06, and up to 1.7 and 1.1 too low."}, "notes": ["The slab was started in the crystal's magnetic order, and no other was tried at the face.", "The band edges are the crystal's own, and leave out the face's states in the gap.", "The moments are sizes, for each element's outermost atoms, however deep those lie. Each is within a sphere whose radius is about 0.4 of its atom's shortest bond, so a change in that bond at the face changes the value by that alone.", "The cut breaks 11.0 Cu–O (2.04 to 2.37 Å) and 5.5 Cu–F (1.94 to 1.95 Å) bonds per nm², for the two new faces together.", "The slab's atoms weren't shaken in DFT, so any distortion that orders the orbitals at the face may have been missed. In our tests with a U on six faces whose ions have a choice of orbitals, shaking lowered two surface energies, by 12 and 23%.", "The slab is bare and stoichiometric. A learned potential (PET-OMat) chose its cut and starting positions, from which r²SCAN relaxed it, with its middle held. A reconstruction may have been missed.", "The remaining notes are on the crystal's structure and ground state.", "r²SCAN can choose the wrong magnetic order, or give one to a crystal that really has none."], "caution": "The crystal's structure or ground state is in some doubt; see the notes after the results.", "values": {"surface_energy_J_per_m2": 0.64, "ionisation_energy_eV": 6.97, "electron_affinity_eV": 5.82, "gap_at_face_eV": 0.89, "empty_surface_states_below_conduction_bottom_eV": 0.27, "tensile_surface_stress_averaged_over_directions_N_per_m": 2.3, "outer_atoms_move_out_from_slab_middle_A": {"O": -0.04}, "moment_within_spheres_of_topmost_atoms_μB": {"Cu": 0.64}, "their_moment_within_spheres_in_the_crystal_μB": {"Cu": 0.7}}, "structure": {"cell": {"a": 12.71, "b": 6.179, "c": 10.051, "beta": 119.2}, "sites": [["Cu", "8f", 0.0618, 0.2422, 0.0026], ["Cu", "8f", 0.1524, 0.3832, 0.3489], ["P", "8f", 0.1717, 0.1082, 0.8013], ["O", "8f", 0.0769, 0.0738, 0.6349], ["O", "8f", 0.137, 0.3046, 0.8679], ["O", "8f", 0.1824, 0.0853, 0.402], ["O", "8f", 0.2041, 0.3466, 0.1889], ["F", "8f", 0.0256, 0.3794, 0.4042]], "relaxed_in": "r²SCAN", "starting_structure": "a measured one from the Crystallography Open Database", "slab": {"atoms": 320, "thickness_A": 23.7, "surface_cell": {"a": 11.74, "b": 12.36, "gamma": 90.0}}}, "ground_state": {"method": "r²SCAN", "program": "dft", "energy_above_hull_meV_per_atom": 0, "magnetic_order": "antiferromagnetic"}, "notes_on_the_results": {"notes": ["HSE06 wasn't run on this slab, and so gives no band edges, but it gives the crystal a gap of 3.96 eV.", "Another cut of this face gives 0.58 J/m².", "The remaining notes are on the crystal's structure and ground state.", "Without a U, the gap in r²SCAN of a compound with moments on an open d shell can be several times too narrow."]}, "run_times": {"this_property": ["The learned potential PET-OMat, first guess at the structure, which DFT may not use (64 atoms): 16 s on 4 vCPUs (AMD EPYC).", "The learned potential PET-OMat, screening and relaxations of candidate slabs, 6 runs: from 7 s (at most 96 atoms) to 20 min (at most 200 atoms, 9 faces) on 16 vCPUs, summing to 33 min.", "r²SCAN relaxation in a fixed cell, 8 runs (spin-polarised, cell with vacuum): from 2.3 min (128 atoms, 6 k-points, 7 steps) to 10 min (192 atoms, 6 k-points, 7 steps) on 16 vCPUs (AMD EPYC), summing to 42 min.", "r²SCAN relaxation in a fixed cell, 2 runs (320 atoms, 4 k-points, spin-polarised, cell with vacuum): 6.2 min (6 steps) and 8.1 min (7 steps) on 32 vCPUs (AMD EPYC).", "r²SCAN single point, 19 runs (spin-polarised): from 40 s (64 atoms, 24 k-points) to 13 min (320 atoms, 9 k-points, cell with vacuum) on 16 vCPUs (AMD EPYC), summing to 93 min.", "r²SCAN single point (192 atoms, 30 k-points, spin-polarised, cell with vacuum): 19 min on 32 vCPUs (Intel Xeon).", "r²SCAN single point with band energies, 6 runs (spin-polarised): from 27 s (64 atoms, 12 k-points, bands at 1 k-point) to 31 min (320 atoms, 9 k-points, bands at 14 k-points, cell with vacuum) on 16 vCPUs (AMD EPYC), summing to 93 min.", "HSE06 single point with band energies (64 atoms, 8 k-points, bands at 4 k-points, spin-polarised): 2.3 min on 32 vCPUs (AMD EPYC).", "HSE06 single point, 3 runs (128 atoms, spin-polarised, cell with vacuum): from 18 min (4 k-points) to 24 min (6 k-points) on 16 vCPUs (AMD EPYC), summing to 66 min.", "Together these used 106 vCPU-hours.", "These runs were for 5 cuts of its faces together."]}}